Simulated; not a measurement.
{"formula": "RbTlCuBr4", "space_group": "P-1", "property": "band gap", "method": {"name": "HSE06, without phonons or spin–orbit coupling, but for the values that name the coupling", "program": "dft", "known_error": "In our tests on 44 magnetic insulators of 3d metals, HSE06 missed the measured gap, mostly an edge of absorption, by 0.7 eV on average, and was usually too wide."}, "notes": ["Whether the gap is direct is judged in the zone of the magnetic cell, which is twice as large as the crystal's primitive cell and folds its bands.", "That is with the moments along c, and is only an estimate, since a magnet's band edges may be other states in the two methods.", "The remaining notes are on the crystal's structure and ground state.", "r²SCAN binds monovalent Cu in halides too weakly against divalent Cu and the metal, by 0.3 to 0.5 eV for each Cu atom in our tests against measurement. So it makes the real CuCl, CuBr and CuI unstable, and halides with less Cu too stable.", "r²SCAN+rVV10 can choose the wrong magnetic order, or give one to a crystal that really has none."], "caution": "The crystal's structure or ground state is in some doubt; see the notes after the results.", "structure": {"cell": {"a": 6.944, "b": 7.044, "c": 9.451, "alpha": 108.57, "beta": 92.8, "gamma": 90.52}, "sites": [["Rb", "2i", 0.2431, 0.199, 0.028], ["Tl", "2i", 0.2618, 0.3252, 0.5977], ["Cu", "2i", 0.2572, 0.8127, 0.2346], ["Br", "2i", 0, 0.0327, 0.3092], ["Br", "2i", 0.2066, 0.5654, 0.3518], ["Br", "2i", 0.2639, 0.6535, 0.9642], ["Br", "2i", 0.4908, 0.9464, 0.7056]], "relaxed_in": "r²SCAN+rVV10", "starting_structure": "a calculated one from the Alexandria database"}, "values": {"band_gap_eV": 1.54, "gap_type": "indirect", "least_direct_gap_eV": 1.67, "band_gap_with_spin_orbit_eV": 1.51, "sizes_of_the_largest_moments_within_atomic_spheres_μB": {"Cu": 0.57}}, "ground_state": {"method": "r²SCAN+rVV10", "program": "dft", "energy_above_hull_meV_per_atom": 37, "band_gap_eV": 0.35, "band_gap_with_spin_orbit_eV": 0.33, "magnetic_order": "antiferromagnetic"}, "notes_on_the_results": {"notes": ["The gap with spin–orbit coupling is HSE06's, less the 0.03 eV that the coupling takes from the gap in r²SCAN+rVV10 on this structure.", "The coupling changes the ground state's gap by at most a third, and on average narrows its direct gaps by under a third of the least one, so the bands are taken not to be inverted by it.", "The remaining notes are on the crystal's structure and ground state.", "The crystal's relaxation began in space group P2_1/m with 14 atoms in the primitive cell, and didn't keep that symmetry.", "The ground state's band edges weren't searched for again with spin–orbit coupling, so its gap with that may be too wide."]}, "run_times": {"this_property": ["HSE06 single point with band energies (28 atoms, 8 k-points, bands at 7 k-points, spin-polarised): 91 s on 32 vCPUs (Intel Xeon)."]}}